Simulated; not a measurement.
{"formula": "V2O5", "space_group": "C2/m", "property": "core-level shift in X-ray photoemission", "of": {"line": "O 1s", "reference": "IrO₂, in space group 136"}, "method": {"name": "r²SCAN without spin–orbit coupling, with a core electron taken out of one atom in a supercell of 42 atoms, and the valence electrons relaxed (ΔSCF). Our own script subtracts the reference crystal's result", "program": "VASP 6.6.1, with our DFT code and pydefect 0.10.1 for a charged supercell's images", "known_error": "In our tests on 16 lines of oxides with a gap, 11 shifts were 0.4 to 1.5 eV above the measured ones, by 1.1 on average, and the others, which were Ti's and those of the narrow-gap Bi₂O₂Se, were up to 0.8 below them."}, "notes": ["The hole leaves the supercell charged. The screening part includes a correction of +0.50 eV for its periodic images, with the electrons' permittivity of 4.0 to 6.2 that our DFT code gives in r²SCAN.", "Counted from the valence band's top, as the known error's measurements of such crystals are too, a shift tells as much of that top as of the atom's charge. Counted from the Fermi level, as most spectra are, the line would lie higher by up to that top's real distance from the conduction band. The top is r²SCAN's, whose error differs between kinds of state, so a small shift between two crystals with unlike tops may be the functional's.", "The sites of O are numbered as the structure lists them, and a value without a site is the mean over its atoms.", "A positive shift is a higher binding energy than the reference's. The initial-state part is from the level's depth in the ground state, and the screening part is positive where the hole is screened less well than in the reference. Satellites, vibrations and surfaces are left out.", "The level's depth is from the crystal's own cell, and the screening part from two runs of the supercell with the same settings, with the hole and without. There the hole's atom is a species of its own, and the others may have softer PAW files.", "The reference was calculated at its measured structure.", "The remaining notes are on the crystal's structure and ground state.", "The gap in r²SCAN+rVV10 is typically 20 to 30% too narrow, by our tests."], "caution": "The crystal's structure or ground state is in some doubt; see the notes after the results.", "structure": {"cell": {"a": 11.509, "b": 3.539, "c": 4.241, "beta": 90.38}, "sites": [["V", "4i", 0.1483, 0, 0.1091], ["O", "2a", 0, 0, 0], ["O", "4i", 0.1467, 0, 0.4811], ["O", "4i", 0.3186, 0, 0.9988]], "relaxed_in": "r²SCAN+rVV10", "starting_structure": "a calculated one from the Materials Project"}, "values": {"binding_energy_from_the_valence_band_top_eV": 528.02, "binding_energy_shift_eV": -1.98, "initial_state_part_eV": -2.9, "screening_part_eV": 0.92, "binding_energy_from_the_valence_band_top_by_site_eV": {"O1": 527.89, "O2": 528.12, "O3": 527.99}, "binding_energy_shift_by_site_eV": {"O1": -2.11, "O2": -1.88, "O3": -2.01}, "initial_state_part_by_site_eV": {"O1": -3.01, "O2": -2.73, "O3": -3.01}, "screening_part_by_site_eV": {"O1": 0.9, "O2": 0.85, "O3": 1.0}, "counted_from": "the valence band's top", "reference_counted_from": "the Fermi level"}, "ground_state": {"method": "r²SCAN+rVV10", "program": "our DFT code", "energy_above_hull_meV_per_atom": 15, "magnetic_order": "none"}, "notes_on_the_results": {"notes": ["The remaining notes are on the crystal's structure and ground state.", "The crystal's relaxation began in space group P-1 with 14 atoms in the primitive cell, and ended within 0.03 Å of the higher symmetry of space group C2/m.", "The crystal lies 15 meV per atom above another structure of this formula, one from our own calculations in space group P4/n."]}, "run_times": {"this_property": ["Our DFT code, r²SCAN DFPT permittivity and Born charges with their ground state (7 atoms, 192 k-points, further k-points of its own for the field's response): 12 s on 16 vCPUs (AMD EPYC).", "pydefect, image-charge correction: 1 s on 4 vCPUs (AMD EPYC).", "Its runs, timed or not, include those on its reference."]}}